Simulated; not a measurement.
{"film": "amorphous In–Ga–Zn oxide (In:Ga:Zn = 1:3:2)", "defect": "an oxygen vacancy", "method": "Plane-wave PAW DFT in VASP 6.6.1, with the potentials In_d, Ga_d_GW, Zn, O and H, at 450 eV, in a periodic amorphous cell of about 72 metal atoms, made self-consistent at the one k-point (¼, ¼, ¼). Each run begins with a rough one in PBEsol, which in a charged cell gives a BRMIX warning, as it starts from neutral atoms. Every run is a single point at a structure that r²SCAN relaxed in our DFT code, in a cell that a learned potential had quenched. A defect's structure is a minimum from a search about one site. It needn't be the lowest there, nor its charge the stable one. The cell has one defect for about 100 O, and a uniform background cancels any charge. Its O are matched to the perfect film's by the least movement, which also names any vacant site, and a distance from the defect is from the nearest of that site and its H. The O K edge is the absorption of X-rays by one O's 1s electron, in the dipole approximation, as the mean of three polarisations. The cell is made self-consistent, without spin, with a whole 1s electron or half of one taken from that O and from the cell, in the meta-GGA r²SCAN or LAK. With that density held, the empty levels are found at four special k-points. A line's energy is its level, plus the cost in total energy of the whole hole in the same functional, plus one constant for each method, which puts crystalline ZnO's highest peak at 537.6 eV, the median of seven published spectra, which span 1.1 eV. Lines are Gaussians, 1 eV wide at half height, and there are no vibrations or excitations of a second electron. Everything is for 528 to 548 eV. The edge is where the cross-section first reaches 0.25 Mb, the mean energy is weighted by it, and a peak is a maximum that stands out by 3% of the highest. An initial-state shift is the depth of r²SCAN's 1s level with no hole, less the mean in the perfect cell. For that, the levels of the half of the atoms that lie furthest from the defect are aligned with the perfect cell's. The O is the hydroxyl's, or at a vacancy the one within 4 Å whose level the vacancy changes most, up or down. It's compared with the O at the same site of the perfect film. A film's spectrum would be the mean over all its O. The initial-state shifts aren't corrected for the charged defect's periodic images or background. In, Ga and Zn count as bonded to O within 2.65, 2.35 and 2.5 Å, and to H within 2.45, 2.2 and 2.25, and H to O within 1.3.", "film's_making": "The film is modelled by 8 cubic, periodic and stoichiometric cells of 168 atoms, with no surface and no hydrogen of their own. A learned potential cooled each from a melt, at 10 K/ps from 1,900 to 700 K, at no pressure. r²SCAN relaxed the cells to zero pressure, though a cube keeps a shear stress of about 1 GPa, and aged them: it put a vacancy (neutral, and +2) or a proton at each O, or a hydride beside each metal atom, relaxed, undid that and relaxed again, and kept any form that was over 0.04 eV lower with no O–O or metal–metal bond. A wider search can still find lower ones. A sputtered or ALD film isn't made so, and its structure may differ.", "known_errors": "At three sites in r²SCAN with a whole hole, a 3×3×3 mesh in place of the four k-points changed the cross-section by 1% on average, and moved the edge and peaks by at most 0.1 eV, though a faint peak can come or go. No larger cell was tried, and no second code has repeated a spectrum.", "lab_check": "Six measured peaks of crystalline β-Ga₂O₃, In₂O₃ and Mg(OH)₂ were compared with our nearest ones. On the scale that we had fixed beforehand, from the highest peaks of ZnO and MgO, r²SCAN's with a whole hole were 1.0 eV off on average, or 30% of the peaks' spacing, which misses our bar of 15%. That matched different peaks of MgO, so after seeing the spectra we set the scale here on ZnO alone. On it the miss is 0.5 eV (15%) with a whole hole in either functional, which is no fresh test. Half a hole does as well on the oxides, but gives no separate first peak in the hydroxide. The heights weren't checked, and we found no measured spectrum of a film like these or of a defect.", "series": "O K edges: oxygen vacancies in amorphous In–Ga–Zn oxide (In:Ga:Zn = 1:3:2)", "cell": {"name": "cell 1, site 145", "atoms_with_no_defect": "In12 Ga36 Zn24 O96", "side_Å": 12.82, "film's_density_g/cm³": 5.48}, "charge": "+2", "metals_about_the_vacant_site_in_the_perfect_film": "Ga3", "atoms_within_4_Å_of_the_defect_or_described_below,_by_their_numbers_in_this_cell,_xyz_in_Å": "the vacant site: 0.00 0.00 0.00; O 134: 1.75 -0.62 -0.04; Ga 19: 1.20 1.27 -0.75; O 90: -0.98 0.22 1.63; Ga 43: 0.74 -0.70 1.62; O 80: -0.10 1.08 -2.01; Ga 40: -2.40 -0.17 0.42; O 105: 0.90 2.45 0.66; Zn 52: 1.05 -2.11 -1.40; O 102: -2.28 -1.01 -1.26; Zn 58: 0.10 1.98 2.32; O 155: -2.68 1.49 -0.43; O 129: -0.59 -3.02 -0.70; O 78: 0.60 -2.50 1.88; O 86: 1.18 0.44 2.93; O 132: -2.33 -1.92 1.48; Zn 66: -1.86 1.98 -2.06; O 79: 2.70 1.85 -1.56; O 136: 1.14 -1.53 -3.21; Ga 17: -0.98 -3.38 1.27; Ga 39: 3.64 -1.35 0.54; In 11: 0.40 0.40 -3.93; In 0: -1.90 -0.77 3.43", "O": "atom 90", "is": "the most changed O within 4 Å", "neighbours_(and_how_many_O_each_metal_has)": "Ga at 1.90 Å (5 O), Ga at 1.94 Å (4 O), Zn at 2.18 Å (4 O), In at 2.25 Å (5 O)", "from_the_defect_Å": 1.91, "in_the_perfect_film": "Ga at 1.91 Å (5 O), Zn at 1.94 Å (4 O), In at 2.02 Å (5 O)", "moved_from_there_Å": 1.0, "initial-state_shift_in_r²SCAN_eV": 0.92, "of_which_the_change_from_the_perfect_film_eV": 1.7, "absorption_in_the_perfect_film": {"cross-section_in_Mb_at_every_0.5_eV_from_528_eV": {"r²SCAN, whole hole": "0.00 0.00 0.00 0.01 0.04 0.13 0.22 0.34 0.42 0.50 0.56 0.61 0.70 0.78 0.81 0.74 0.63 0.59 0.58 0.50 0.49 0.62 0.78 0.84 0.84 0.81 0.70 0.62 0.58 0.51 0.44 0.42 0.41 0.39 0.37 0.36 0.36 0.34 0.34 0.32 0.30", "r²SCAN, half a hole": "0.00 0.00 0.00 0.02 0.07 0.14 0.24 0.36 0.46 0.55 0.55 0.58 0.68 0.82 0.89 0.79 0.69 0.69 0.63 0.55 0.55 0.69 0.81 0.89 1.00 0.99 0.89 0.85 0.80 0.67 0.57 0.54 0.52 0.48 0.45 0.44 0.43 0.42 0.38 0.35 0.35", "LAK, whole hole": "0.00 0.00 0.00 0.01 0.05 0.14 0.22 0.33 0.41 0.50 0.55 0.64 0.73 0.78 0.77 0.66 0.59 0.58 0.54 0.48 0.50 0.64 0.78 0.80 0.80 0.74 0.62 0.58 0.56 0.50 0.44 0.41 0.40 0.38 0.37 0.36 0.36 0.34 0.34 0.31 0.30"}, "peaks_in_eV_(and_Mb)": {"r²SCAN, whole hole": "534.9 (0.81), 539.6 (0.84)", "r²SCAN, half a hole": "534.9 (0.90), 540.2 (1.02)", "LAK, whole hole": "534.7 (0.79), 539.4 (0.80)"}, "edge_eV": {"r²SCAN, whole hole": 531.13, "r²SCAN, half a hole": 531.02, "LAK, whole hole": 531.12}, "mean_energy_eV": {"r²SCAN, whole hole": 538.77, "r²SCAN, half a hole": 539.03, "LAK, whole hole": 538.74}}, "absorption_with_the_defect": {"cross-section_in_Mb_at_every_0.5_eV_from_528_eV": {"r²SCAN, whole hole": "0.00 0.00 0.00 0.00 0.00 0.00 0.02 0.10 0.28 0.53 0.65 0.69 0.86 1.16 1.32 1.13 0.83 0.66 0.69 0.78 0.74 0.60 0.47 0.42 0.43 0.43 0.40 0.37 0.35 0.33 0.33 0.33 0.37 0.40 0.40 0.42 0.44 0.52 0.58 0.54 0.51", "r²SCAN, half a hole": "0.00 0.00 0.00 0.00 0.00 0.01 0.05 0.16 0.34 0.52 0.57 0.60 0.78 1.08 1.34 1.33 1.07 0.85 0.91 1.01 0.98 0.81 0.64 0.58 0.57 0.53 0.49 0.44 0.41 0.39 0.37 0.39 0.43 0.44 0.44 0.46 0.52 0.59 0.60 0.59 0.60", "LAK, whole hole": "0.00 0.00 0.00 0.00 0.00 0.00 0.03 0.12 0.31 0.55 0.64 0.71 0.94 1.24 1.28 0.99 0.72 0.60 0.65 0.74 0.72 0.59 0.46 0.41 0.41 0.40 0.37 0.35 0.32 0.31 0.32 0.33 0.37 0.40 0.40 0.41 0.44 0.52 0.56 0.52 0.49"}, "peaks_in_eV_(and_Mb)": {"r²SCAN, whole hole": "535.0 (1.32), 537.6 (0.79), 547.0 (0.58)", "r²SCAN, half a hole": "535.2 (1.37), 537.6 (1.02)", "LAK, whole hole": "534.8 (1.31), 537.6 (0.75), 546.9 (0.56)"}, "edge_eV": {"r²SCAN, whole hole": 531.94, "r²SCAN, half a hole": 531.77, "LAK, whole hole": 531.88}, "mean_energy_eV": {"r²SCAN, whole hole": 538.75, "r²SCAN, half a hole": 538.89, "LAK, whole hole": 538.71}}, "change_from_the_perfect_film_eV": {"edge": {"r²SCAN, whole hole": 0.81, "r²SCAN, half a hole": 0.75, "LAK, whole hole": 0.75}, "mean energy": {"r²SCAN, whole hole": -0.02, "r²SCAN, half a hole": -0.15, "LAK, whole hole": -0.04}}, "run_times": ["r²SCAN ground state, with core levels and field gradients, in VASP, 2 runs (167 to 168 atoms): 764 to 870 s each on 16 vCPUs (AMD EPYC).", "r²SCAN single point with a core hole, and its absorption at that density, in VASP, 2 runs (167 to 168 atoms): 2,049 to 2,117 s each on 16 vCPUs (AMD EPYC).", "r²SCAN single point with half a core hole, and its absorption at that density, in VASP, 2 runs (167 to 168 atoms): 2,615 to 3,049 s each on 16 vCPUs (AMD EPYC).", "LAK single point with a core hole, and its absorption at that density, in VASP, 2 runs (167 to 168 atoms): 1,929 to 2,208 s each on 16 vCPUs (AMD EPYC).", "LAK ground state, with core levels and field gradients, in VASP, 2 runs (167 to 168 atoms): 656 to 886 s each on 16 vCPUs (AMD EPYC)."]}